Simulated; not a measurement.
{"formula": "LiCuUS3", "space_group": "Cmcm", "property": "relaxed structure and formation energy", "method": {"name": "r²SCAN", "program": "dft", "known_error": "On compounds of Pa to Cm in our tests, with or without rVV10, it missed over 50 measured formation enthalpies by 0.07 to 0.08 eV per atom and 147 volumes by 2.2% on average. Its competing phases and elements may have used any of our builds. Put on one zero, their energies agreed within 0.13 meV per atom in nine of ten, but about one magnetic run in fifty ended in another state."}, "notes": ["A learned potential took the relaxation's first steps, and DFT finished it. No distortion of lower symmetry was looked for, except any that an order of spins or orbitals brings, so the crystal may be unstable against one.", "The values with spin–orbit coupling rest on a further run, with no atom moved and the spins started along c. All the others leave it out. With Pa to Cm we haven't tested the coupling's effect on the formation energy against measurement, and it can differ much between functionals and between programs.", "The hull is built from a list of measured and predicted phases of these elements, in the same method. Most of those were relaxed by a learned potential and then loosely by DFT, which in a few left the potential's cell as it was.", "In our tests the cohesive energies of 22 transition metals missed by 0.4 eV per atom on average, and a compound carries its elements' errors in proportion.", "In our tests the cohesive energies of Th to Cm missed by up to 1 eV per atom.", "A label such as S1 counts that element's sites, in the structure's order.", "The formation energy is relative to bcc Li, fcc Cu, α-U and orthorhombic S₈.", "Our list of phases has no other structure of this formula, so none was compared.", "A partly filled 5f shell has several states in r²SCAN, and a calculation can end in one that is up to 0.1 eV per atom above the lowest, with another gap and another ranking of the magnetic orders.", "The moments on uranium are the spins alone, without the orbital moment, which opposes the spin and is usually as large or larger. The real moments on uranium, and their order, may be quite different, or they may vanish.", "Uranium has no stable isotope, so this crystal is radioactive.", "With spin–orbit coupling a gap in r²SCAN is usually too narrow, so it needn't be nearer the real one than the gap without.", "r²SCAN can choose the wrong magnetic order, or give one to a crystal that really has none."], "caution": "Some of these results are doubtful; see the notes after them.", "structure": {"cell": {"a": 3.861, "b": 12.163, "c": 10.405}, "sites": [["Li", "4c", 0, 0.2436, 0.25], ["Cu", "4c", 0, 0.524, 0.25], ["U", "4a", 0, 0, 0], ["S", "4c", 0, 0.915, 0.25], ["S", "8f", 0, 0.3596, 0.5793]], "relaxed_in": "r²SCAN", "before_relaxation": {"source": "a calculated one from the Open Quantum Materials Database", "space_group": "Cmcm", "cell": {"a": 3.817, "b": 12.125, "c": 10.271}, "sites": [["Li", "4c", 0, 0.2452, 0.25], ["Cu", "4c", 0, 0.5265, 0.25], ["U", "4a", 0, 0, 0], ["S", "4c", 0, 0.9141, 0.25], ["S", "8f", 0, 0.3575, 0.5754]]}}, "values": {"formation_energy_eV_per_atom": -1.357, "energy_above_hull_meV_per_atom": 31, "cohesive_energy_eV_per_atom": 4.66, "band_gap_eV": 0.36, "gap_is_direct": false, "least_direct_gap_eV": 0.52, "density_g_per_cm3": 5.5, "volume_Å3_per_atom": 20.36, "magnetic_order": "ferromagnetic", "kind_of_order_is_decided_in_this_method": false, "net_moment_μB_per_formula_unit": 2.0, "formation_energy_with_spin_orbit_eV_per_atom": -1.359, "band_gap_with_spin_orbit_eV": 0.0, "dimensions_of_bonding": 3, "is_polar": false, "nearest_neighbours_Å": {"Cu–S": 2.27, "U–S": 2.71, "Li–S": 2.84}, "neighbours": {"Li": "6 S (2 at 2.84 and 4 at 2.91 Å) [LiS₆ trigonal prism]", "Cu": "4 S (2 at 2.27 and 2 at 2.34 Å) and 4 U at 3.25 Å [CuS₄ tetrahedron, angles 103 to 111°]", "U": "6 S (4 at 2.71 and 2 at 2.80 Å) and 4 Cu at 3.25 Å [US₆ octahedron]", "S1": "2 Cu at 2.34 Å (111° apart), 2 U at 2.80 Å and 2 Li at 2.84 Å", "S2": "1 Cu at 2.27 Å, 2 U at 2.71 Å and 2 Li at 2.91 Å"}, "shortest_distances_of_other_pairs_Å": {"Li–Cu": 3.3, "Li–Li": 3.86, "Cu–Cu": 3.86, "U–U": 3.86, "Li–U": 3.94}, "lowest_mixture_of_other_formulas": [{"formula": "Cu2U3S7", "space_group": "P6_3", "share_of_atoms": 0.636, "formation_energy_eV_per_atom": -1.486, "structure_is_from": "the Materials Project"}, {"formula": "Li2S", "space_group": "Fm-3m", "share_of_atoms": 0.25, "formation_energy_eV_per_atom": -1.511, "structure_is_from": "the Materials Project"}, {"formula": "Cu7US6", "space_group": "R3", "share_of_atoms": 0.106, "formation_energy_eV_per_atom": -0.61, "structure_is_by_analogy": true}, {"formula": "Cu", "share_of_atoms": 0.008}], "energy_above_that_mixture_meV_per_atom": 31}, "notes_on_the_results": {"notes": ["Through its 6 S, Li shares faces with 2 Li, edges with 3 Cu and 2 U, and corners with 2 Cu and 8 U. Through its 4 S, Cu shares edges with 3 Li and 4 U, and corners with 2 Li and 2 Cu (Cu–S–Cu 111°). Through its 6 S, U shares edges with 2 Li, 4 Cu and 2 U, and corners with 8 Li and 2 U (U–S–U 137°).", "The magnetic order is undecided, since the lowest states are too close to rank with confidence.", "The gap depends on the order: in r²SCAN and on the same k-points, another state, with opposed spins and no net moment, has a gap that is 0.05 eV wider.", "The band gap is indirect, from a point near k = (0.13, 0, 0) to a point near k = (0.36, 1, 0). Both edges of the gap belong to the majority spin. The least direct gap within one spin lies at a point near k = (0.31, 1, 0). r²SCAN puts the filled 5f levels of uranium too high and the empty ones too low, so the real gap may be much wider than r²SCAN's. Here k is in the reciprocal axes of the conventional cell.", "With spin–orbit coupling it has no gap, as the valence and conduction bands, of both spins together, overlap by at least 0.87 eV."]}, "run_times": {"relaxation_and_ground_state": ["The learned potential PET-OMat, first guess at the structure, which DFT may not use (12 atoms): 7 s on 4 vCPUs (Intel Xeon).", "r²SCAN single point (12 atoms, 48 k-points, spin-polarised): 81 s on 4 vCPUs (Intel Xeon).", "r²SCAN single point, 2 runs (24 atoms, 40 k-points, spin-polarised, light settings): 31 to 67 s each on 16 vCPUs (Intel Xeon).", "r²SCAN relaxation, 3 runs (spin-polarised): from 88 s (12 atoms, 180 k-points, 2 steps) to 3.4 min (12 atoms, 160 k-points, 11 steps) on 16 vCPUs (Intel Xeon), summing to 7.5 min.", "r²SCAN single point, 6 runs (spin-polarised): from 13 s to 31 s (both of those: 24 atoms, 40 k-points, light settings) on 16 vCPUs (Intel Xeon), summing to 2.3 min.", "r²SCAN single point, 4 runs (12 atoms, light settings): from 11 s (80 k-points) to 25 s (80 k-points, spin-polarised) on 4 vCPUs (Intel Xeon), summing to 80 s.", "r²SCAN single point with band energies, 3 runs (12 atoms, 180 k-points, spin-polarised): from 21 s (bands at 30 k-points) to 55 s (bands at 10 k-points) on 16 vCPUs (Intel Xeon), summing to 1.9 min.", "r²SCAN single point with band energies (12 atoms, 81 k-points, bands at 17 k-points, spin-polarised): 33 s on 4 vCPUs (Intel Xeon).", "r²SCAN+SOC single point with band energies (12 atoms, 81 k-points, bands at 17 k-points): 27 s on 16 vCPUs (Intel Xeon).", "Together these used 3.9 vCPU-hours."]}}